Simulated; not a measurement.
{"formula": "ZnNbF6", "space_group": "P-1", "property": "effective masses", "method": {"name": "r²SCAN without spin–orbit coupling or phonons, as the bare bands' conductivity masses, averaged over each edge's carriers at 300 K", "program": "The DFT code and BoltzTraP2 26.3.1"}, "notes": ["A carrier's mass is the harmonic mean over directions.", "The distance to the next band is the least at one k-point, among the states within 0.1 eV of the edge.", "A density-of-states mass is that of one band with both spins which would hold as many carriers.", "The moments are held in their order, which a real crystal may have lost at 300 K. Another order, even of nearly the same energy, can halve or double a heavy mass.", "Coordinates of k are in the reciprocal axes of the conventional cell.", "The remaining notes are on the crystal's structure and ground state.", "r²SCAN can choose the wrong magnetic order, or give one to a crystal that really has none."], "caution": "Some of these results are doubtful; see the notes after them.", "values": {"electron_mass_mₑ": 8.0, "electron_masses_by_direction_mₑ": {"at 5° from [110]": 5.3, "at 9° from [1−10]": 9.5, "at 11° from the normal to the ab plane": 12}, "electron_density_of_states_mass_mₑ": 3.8, "effective_density_of_conduction_states_at_300_K_per_cm3": 1.9e+20, "conduction_bottom_at": "zone-boundary point k = (0.5, 0.5, 0)", "distance_to_the_next_conduction_band_of_its_spin_eV": 0.04, "distance_to_the_conduction_bottom_of_the_other_spin_eV": 0.48, "hole_mass_mₑ": 12, "hole_masses_by_direction_mₑ": {"at 7° from [1−10]": 6.1, "at 12° from [011]": 18, "at 19° from [11−1]": 49}, "hole_density_of_states_mass_mₑ": 9.2, "effective_density_of_valence_states_at_300_K_per_cm3": 7e+20, "valence_top_at": "Γ", "distance_to_the_next_valence_band_of_its_spin_eV": "over 3", "distance_to_the_valence_top_of_the_other_spin_eV": "over 3"}, "structure": {"cell": {"a": 5.103, "b": 5.169, "c": 5.459, "alpha": 63.91, "beta": 64.58, "gamma": 61.88}, "sites": [["Zn", "1a", 0, 0, 0], ["Nb", "1h", 0.5, 0.5, 0.5], ["F", "2i", 0.1434, 0.3682, 0.7448], ["F", "2i", 0.2515, 0.8767, 0.2556], ["F", "2i", 0.363, 0.7434, 0.7594]], "relaxed_in": "r²SCAN", "starting_structure": "a calculated one from the Alexandria database"}, "ground_state": {"method": "r²SCAN", "program": "dft", "energy_above_hull_meV_per_atom": 20, "magnetic_order": "ferromagnetic", "kind_of_order_is_decided_in_this_method": false}, "notes_on_the_results": {"notes": ["Holes, whose edge lies at Γ: 6.07 mₑ at 7° from [1−10], 17.7 at 12° from [011] and 48.8 at 19° from [11−1], with a harmonic mean of 12.4. Their density-of-states mass, that of one band with both spins which would hold as many carriers as all their valleys do, is 9.17 mₑ. At the edge's own wavevector, the next band of its spin lies 5.02 eV lower. Among the states within 0.1 eV of the edge, that vertical distance falls to about 4.48 eV. The other spin's edge lies about 4.48 eV lower.", "The gap of these bands, 0.63 eV, is well under HSE06's, 2.19, so their edges may be other states than the real ones, or have other shapes.", "The remaining notes are on the crystal's structure and ground state.", "The crystal's relaxation began in space group R-3 with 8 atoms in the primitive cell, and didn't keep that symmetry.", "The magnetic order is undecided, since the lowest states are too close to rank with confidence.", "Without a U, the gap in r²SCAN of a compound with moments on an open d shell can be several times too narrow."], "on_the_method": {"known_error": "We have no test on magnets or on bands as narrow as its electrons' and holes', whose masses depend strongly on the functional, and whose real carriers often hop as small polarons."}}, "run_times": {"this_property": ["r²SCAN single point with band energies, 4 runs (8 atoms, 392 k-points, spin-polarised): from 10 s to 19 s (both of those: bands at 320 k-points) on 16 vCPUs (AMD EPYC), summing to 59 s.", "BoltzTraP2, band interpolation and Boltzmann transport (8 atoms, 4 bands, 491 irreducible k-points): 5 s on 4 vCPUs (AMD EPYC).", "Together these used 16 vCPU-minutes."]}}